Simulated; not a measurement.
{"formula": "In2Sn5", "space_group": "Immm", "property": "relaxed structure and formation energy", "method": {"name": "r²SCAN", "program": "dft", "known_error": "On alloys and other crystals with few anions or none in our tests, it missed measured formation enthalpies by 0.05 eV per atom and volumes by 1.5% on average. Its competing phases and elements may have used any of our builds. Put on one zero, their energies agreed within 0.13 meV per atom in nine of ten, but about one magnetic run in fifty ended in another state."}, "notes": ["The values with spin–orbit coupling rest on a further run, with no atom moved. All the others leave it out.", "The hull is built from a list of measured and predicted phases of these elements, in the same method. Most of those were relaxed by a learned potential and then loosely by DFT, which in a few left the potential's cell as it was.", "The states at the Fermi level are averaged over about 0.1 eV.", "A label such as Sn1 counts that element's sites, in the structure's order.", "The formation energy is relative to tetragonal In and grey Sn.", "r²SCAN puts grey tin, the reference for Sn, about 0.1 eV per atom too far below white tin, the metal (against the real difference in Mehl et al., arXiv:2010.07168). So a metal's formation energy can be about 0.1 eV too high for each Sn atom, as our fit to measured intermetallics also finds, with a wide scatter. That changes its energy above the hull only where elemental Sn is a competing phase."], "structure": {"cell": {"a": 3.279, "b": 4.073, "c": 28.952}, "sites": [["In", "4i", 0, 0, 0.1378], ["Sn", "2a", 0, 0, 0], ["Sn", "4i", 0, 0, 0.4293], ["Sn", "4j", 0.5, 0, 0.2812]], "relaxed_in": "r²SCAN", "before_relaxation": {"source": "a calculated one from the Alexandria database", "space_group": "C2/m", "cell": {"a": 25.349, "b": 3.384, "c": 4.67, "beta": 100.09}, "sites": [["In", "4i", 0.1352, 0, 0.136], ["Sn", "2a", 0, 0, 0], ["Sn", "4i", 0.2205, 0, 0.7212], ["Sn", "4i", 0.4321, 0, 0.4322]]}}, "values": {"formation_energy_eV_per_atom": 0.153, "energy_above_hull_meV_per_atom": 153, "cohesive_energy_eV_per_atom": 2.86, "band_gap_eV": 0.0, "states_at_fermi_level_per_eV_per_atom": 0.48, "unenhanced_sommerfeld_coefficient_mJ_per_K2_per_mol_of_atoms": 1.13, "density_g_per_cm3": 7.07, "volume_Å3_per_atom": 27.62, "magnetic_order": "none", "formation_energy_with_spin_orbit_eV_per_atom": 0.156, "band_gap_with_spin_orbit_eV": 0.0, "states_at_fermi_level_with_spin_orbit_per_eV_per_atom": 0.48, "dimensions_of_bonding": 3, "is_polar": false, "nearest_neighbours_Å": {"In–Sn": 3.11, "Sn–Sn": 3.18}, "neighbours": {"In": "6 Sn (2 at 3.11 and 4 at 3.26 Å) and 2 In at 3.28 Å", "Sn1": "10 Sn (2 at 3.28 and 8 at 3.32 Å)", "Sn2": "4 In at 3.26 Å and 6 Sn (2 at 3.28 and 4 at 3.32 Å)", "Sn3": "2 In at 3.11 Å and 6 Sn (4 at 3.18 and 2 at 3.28 Å)"}, "lowest_mixture_of_other_formulas": [{"formula": "Sn", "share_of_atoms": 0.714}, {"formula": "In", "share_of_atoms": 0.286}], "energy_above_that_mixture_meV_per_atom": 153}, "notes_on_the_results": {"notes": ["DFT reaches this structure both by itself and after a learned potential has taken the relaxation's first steps. No distortion of lower symmetry was looked for, except any that an order of spins or orbitals brings, so the crystal may be unstable against one.", "The crystal's relaxation began in space group C2/m with 7 atoms in the primitive cell, and ended within 0.03 Å of the higher symmetry of space group Immm.", "Another structure of this formula, one from Alexandria in space group R-3m, lies 26 meV per atom above the crystal.", "No moments survive from a start with parallel spins."]}, "run_times": {"relaxation_and_ground_state": ["The learned potential PET-MAD, first guess at the structure, which DFT may not use (7 atoms): 12 s on 4 vCPUs (Intel Xeon).", "r²SCAN single point, 4 runs (7 atoms): from 8 s (196 k-points, light settings) to 12 s (196 k-points, spin-polarised, light settings) on 4 vCPUs (Intel Xeon), summing to 39 s.", "r²SCAN relaxation, 4 runs (7 atoms): from 10 s (196 k-points, 7 steps) to 28 s (192 k-points, 20 steps) on 16 vCPUs (Intel Xeon), summing to 71 s.", "r²SCAN relaxation, 2 runs (7 atoms, 100 k-points): 12 s (5 steps) and 19 s (6 steps) on 4 vCPUs (Intel Xeon).", "r²SCAN single point with band energies (7 atoms, 256 k-points, bands at 306 k-points): 18 s on 16 vCPUs (Intel Xeon).", "r²SCAN single point with density of states (7 atoms, 105 k-points, 840-point k-mesh for the density of states): 7 s on 16 vCPUs (Intel Xeon).", "r²SCAN+SOC single point with density of states (7 atoms, 105 k-points, 840-point k-mesh for the density of states): 23 s on 16 vCPUs (AMD EPYC).", "Together these used 37 vCPU-minutes."]}}